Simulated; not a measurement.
{"formula": "LiAc2PtO6", "space_group": "P2_1/c", "property": "magnetic ground state among collinear orders", "method": {"name": "r²SCAN", "program": "dft", "known_error": "On oxides and halides that come out as metals without a U in our tests, it told rightly whether a magnet has a net moment or is an antiferromagnet in 25 of 44, and gave moments to 32 of 38 that have no magnetic order."}, "notes": ["The moments are spins alone, and a site's is that within a sphere whose radius is about 0.4 of its atom's shortest bond.", "A label such as O1 counts that element's sites, in the structure's order.", "The values with spin–orbit coupling rest on a further run, with no atom moved and the spins started along c. All the others leave it out.", "Without a U, r²SCAN can turn an insulating oxide or halide with moments into a metal.", "The magnetic orders were compared without spin–orbit coupling, which is strong on Pt, and can change which is lowest.", "r²SCAN can give a metal moments that are too large, or that the real one lacks, and can choose the wrong order."], "caution": "Some of these results are doubtful; see the notes after them.", "values": {"magnetic_order": "ferromagnetic", "kind_of_order_is_decided_in_this_method": true, "net_moment_μB_per_formula_unit": 1.0, "magnetisation_T": 0.092, "site_moments_μB": {"Pt": 0.33, "O1": 0.08, "O2": 0.09, "O3": 0.09}, "spin_polarisation_at_fermi_level_percent": -99, "whole_band_gap_of_the_insulating_spin_eV": 3.17, "with_spin_orbit": {"sizes_of_spin_moments_μB": {"Pt": 0.22}, "net_spin_moment_μB_per_formula_unit": 0.65}, "without_it_on_the_same_k_points": {"sizes_of_spin_moments_μB": {"Pt": 0.33}, "net_spin_moment_μB_per_formula_unit": 1.0}, "list_of_orders": [{"order": "parallel spins", "energy_meV_per_magnetic_atom": 0}, {"order": "spins opposed in none of the Pt–Pt pairs at 5.61 Å, 1/4 at 5.64 Å and half at 5.71 Å", "energy_meV_per_magnetic_atom": 14.8}, {"order": "spins opposed in none of the Pt–Pt pairs at 5.61 Å, half at 5.64 Å and none at 5.71 Å", "energy_meV_per_magnetic_atom": 21}, {"order": "spins opposed in none of the Pt–Pt pairs at 5.61 Å, half at 5.64 Å and all at 5.71 Å", "energy_meV_per_magnetic_atom": 26}, {"order": "spins opposed in all of the Pt–Pt pairs at 5.61 Å, half at 5.64 Å and none at 5.71 Å", "energy_meV_per_magnetic_atom": 33}]}, "structure": {"cell": {"a": 5.709, "b": 5.607, "c": 9.785, "beta": 125.68}, "sites": [["Li", "2a", 0, 0, 0], ["Pt", "2d", 0.5, 0, 0.5], ["Ac", "4e", 0.2472, 0.0096, 0.7489], ["O", "4e", 0.2141, 0.2341, 0.4699], ["O", "4e", 0.2373, 0.7433, 0.4706], ["O", "4e", 0.3102, 0.0017, 0.2549]], "relaxed_in": "r²SCAN", "starting_structure": "a calculated one from the Alexandria database"}, "ground_state": {"method": "r²SCAN", "program": "dft", "energy_above_hull_meV_per_atom": 0}, "notes_on_the_results": {"notes": ["By their coarse meshes of k-points, the list's energies can be several meV off.", "The polarisation is averaged over about 0.1 eV, and is negative since it favours the minority spin.", "This is the lowest state found from ten collinear starts. The list's distances and energies, per Pt, are from rougher runs with fewer k-points, on the structure relaxed from parallel spins. With the two compared states relaxed and with the full k-points, the best other state of short period (spins opposed in none of the pairs at 5.61 Å, half at 5.64 Å and all at 5.71 Å) lies 21 meV per Pt higher. An order that turns over less often, as with two layers up and two down, or unevenly, as with one spin in four, lies closer to parallel spins, at +14.2 meV per Pt with the full k-points, but isn't counted as the best other state. At least one more order whose period is longer than the shortest in its direction lies closer too, and isn't counted either. The list leaves out further states, from +32 up.", "It is a half-metal, with its gap in the majority spin."]}}